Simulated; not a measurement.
{"formula": "ScNi5", "space_group": "P6/mmm", "property": "surface energy and work function", "of": {"face": "(1 0 -1 1)", "termination": "half a plane of Ni, with Ni at 0.47 Å and ScNi2 at 1.41 Å beneath it as cut"}, "method": {"name": "r²SCAN on a slab", "program": "dft", "known_error": "In our r²SCAN tests on four faces of Fe and Ni, work functions were 0.25 to 1.0 eV too low, and Fe's mean surface energy matched measurement; other magnets' are untested."}, "notes": ["The slab was started in the crystal's magnetic order, and no other was tried at the face.", "The surface stress is rough: in our test on one face of a metal, it went from 0.8 to 1.9 N/m with the mesh and the thickness.", "The moments are sizes, for each element's outermost atoms, however deep those lie. Each is within a sphere whose radius is about 0.4 of its atom's shortest bond, so a change in that bond at the face changes the value by that alone.", "The cut leaves half of one plane on each side, and a face that ends in a whole plane can have very different values.", "The cut breaks 37.7 Ni–Ni (2.35 to 2.71 Å) and 30.1 Sc–Ni (2.71 to 3.06 Å) bonds per nm², for the two new faces together.", "The slab is bare and stoichiometric. A learned potential (PET-OMat) chose its cut and starting positions, from which r²SCAN relaxed it. A reconstruction may have been missed, and no other thickness was tried.", "The remaining notes are on the crystal's structure and ground state.", "r²SCAN can give a metal moments that are too large, or that the real one lacks, and can choose the wrong order."], "values": {"surface_energy_J_per_m2": 2.27, "work_function_eV": 4.28, "tensile_surface_stress_averaged_over_directions_N_per_m": 1.4, "outer_atoms_move_out_from_slab_middle_A": {"Ni": -0.06}, "moment_within_spheres_of_topmost_atoms_μB": {"Ni": 0.79}, "their_moment_within_spheres_in_the_crystal_μB": {"Ni": 0.52}}, "structure": {"cell": {"a": 4.701, "c": 3.916}, "sites": [["Sc", "1a", 0, 0, 0], ["Ni", "2c", "1/3", "2/3", 0], ["Ni", "3g", 0.5, 0, 0.5]], "relaxed_in": "r²SCAN", "starting_structure": "a measured one from the Crystallography Open Database", "slab": {"atoms": 48, "thickness_A": 11.3, "surface_cell": {"a": 4.7, "b": 11.3, "gamma": 90.0}}}, "ground_state": {"method": "r²SCAN", "program": "dft", "energy_above_hull_meV_per_atom": 14, "magnetic_order": "ferromagnetic"}, "notes_on_the_results": {"notes": ["Another cut of this face gives 2.22 J/m², as the mean of its two sides.", "Another cut of this face gives 2.24 J/m², as the mean of its two sides."]}, "run_times": {"this_property": ["The learned potential PET-OMat, first guess at the structure, which DFT may not use (6 atoms): 12 s on 4 vCPUs (AMD EPYC).", "The learned potential PET-OMat, screening and relaxations of candidate slabs, 3 runs (at most 96 atoms): from 65 s (1 face) to 4.7 min (12 faces) on 16 vCPUs (AMD EPYC), summing to 7.0 min.", "r²SCAN relaxation in a fixed cell, 5 runs (spin-polarised, cell with vacuum, 4 steps): from 21 s (18 atoms, 64 k-points) to 4.8 min (48 atoms, 24 k-points) on 16 vCPUs (AMD EPYC), summing to 11 min.", "r²SCAN single point, 8 runs (spin-polarised): from 25 s (18 atoms, 144 k-points, cell with vacuum) to 9.8 min (48 atoms, 54 k-points, cell with vacuum) on 16 vCPUs (AMD EPYC), summing to 23 min.", "r²SCAN single point, 2 runs (6 atoms, spin-polarised): 18 s (2,448 k-points) and 77 s (2,688 k-points) on 4 vCPUs (AMD EPYC).", "Together these used 11 vCPU-hours.", "These runs were for 5 cuts of its faces together."]}}